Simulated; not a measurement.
{"formula": "Ca2ZnIn3", "space_group": "Cm", "property": "Bader charges", "method": {"name": "r²SCAN, with Bader's analysis of the density", "program": "our DFT code", "known_error": "In our tests on over 100 crystals, our DFT code's and VASP's mean charges of an element differed by 0.01 e in the median, and by about 0.3 e at most, in perchlorates, where our DFT code's match a calculation with all the electrons."}, "notes": ["Sites are numbered by element in the order of the structure's list, and are given only where an element's atoms differ by 0.05 e or more.", "A Bader charge is not an oxidation state: in a salt it's usually smaller, and in an alloy it also counts how the atoms share the space.", "Our own script averages the atoms' charges, and gives any maximum of the density on a bond between two like atoms of a non-metal or metalloid to those atoms.", "Electrons between the atoms, as in an electride, count as an atom's unless the density has a maximum there."], "values": {"mean_charges_e": {"Ca": 1.36, "Zn": -0.51, "In": -0.73}, "charges_of_unlike_sites_e": {"In1": -0.7, "In2": -0.77, "In3": -0.73}, "mean_basin_volumes_Å3": {"Ca": 15.6, "Zn": 24.0, "In": 32.5}}, "structure": {"cell": {"a": 11.277, "b": 4.798, "c": 7.682, "beta": 132.73}, "sites": [["Ca", "2a", 0, 0, 0], ["Ca", "2a", 0.08, 0, 0.5789], ["Zn", "2a", 0.3692, 0, 0.5585], ["In", "2a", 0.3772, 0, 0.188], ["In", "2a", 0.685, 0, 0.9716], ["In", "2a", 0.7129, 0, 0.4104]], "relaxed_in": "r²SCAN", "starting_structure": "a calculated one, made by putting other elements into a structure from the Materials Project or the Crystallography Open Database and relaxing it with the learned potential PET-OMat"}, "ground_state": {"method": "r²SCAN", "program": "our DFT code", "energy_above_hull_meV_per_atom": 22, "magnetic_order": "none"}, "run_times": {"this_property": ["Our DFT code, r²SCAN single point with Bader charges (6 atoms, 576 k-points): 39 s on 4 vCPUs (AMD EPYC)."]}}